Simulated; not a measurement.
{"material": "MoRh₃ on O-terminated diamond(001)", "family": "contacts to diamond", "design": {"semiconductor": "diamond", "face": "(001)", "contact": "MoRh3", "termination": "O"}, "name": "MoRh₃ on O-terminated diamond(001)", "semiconductor": "diamond", "semiconductor_face": "(001)", "contact": "MoRh3", "contact_structure": "relaxed from COD 1523677", "contact_space_group": "P6_3/mmc", "spin": "none, so any magnetic order is left out", "terminating_element": "O", "segregated_element": null, "method": "Periodic cells of alternating semiconductor and contact, each with two interfaces and its own orientation of the contact, which takes the strain. The learned potential PET-MAD chose each cell's endings and arrangement. Our DFT code then relaxed all but the semiconductor's middle in r²SCAN (PAW, 480 eV). A barrier joins r²SCAN's Fermi level to the bulk's HSE06 band edges through the electrostatic potential in that middle, with spin–orbit coupling in the valence edge. It and the interface energy are means of the cell's two interfaces. The interface energy is against the bulk semiconductor and the strained contact, whose strain energy is the learned potential's, at the chemical potentials given, which are in the middle of any range that is left free, and against the pure element for any added atoms. That with no reservoir has each cell at the potentials that favour it least, of those that the two crystals allow. A relaxation has settled once its forces are under 0.12 eV/Å and the next step promises under 0.03 eV, or once they are under 0.35 eV/Å and two steps have gained under 0.03 eV.", "check_against_measurements": {"summary": "This method failed its comparison with measurements on such contacts. Against published hole barriers of 38 contacts on bare or terminated diamond, it was 0.62 eV off (root mean square), and 0.31 eV too high on average. The difference between two contacts or terminations was 0.66 eV off, which ties with the 0.67 eV of predicting none. Compounds and interface energies are unchecked. That comparison came before terminated faces were made to keep their order, and a rerun of most of those cases was no better. The calculated gap is 5.30 eV, against a measured 5.47 (as quoted by Baumann and Nemanich, Journal of Applied Physics 83, 2072, 1998). So these values are this method's, and aren't known to be a real contact's.", "properties": {}}, "notes": ["the interface energy includes the added atoms' binding, against their own gas or crystal, so it can be negative", "every interface is clean and at 0 K; the search lets the outer 3 to 4 Å of each crystal mix, which for a reactive metal can take up most or all of the contact, as that may be only 11 Å thick", "the search is short and can miss the lowest arrangement, and the barriers have no image lowering or band bending", "the k-mesh is shifted to leave out the zone's centre, so states at a band's very edge aren't sampled; a negative barrier means that the Fermi level lies in the band, and its size is rough", "VASP supplied the band edges' small steps from the k-mesh to the true extrema, and the spin–orbit shift", "each face has one terminating atom for each of its outer atoms, and the search favoured arrangements that keep that layer on it under the contact"], "electron_barrier_eV": 3.25, "hole_barrier_eV": 2.05, "hse06_band_gap_eV": 5.3, "interface_energy_J_per_m2": -0.27, "interface_energy_with_no_reservoir_J_per_m2": -0.26, "values_are": "means over the cells", "cells_without_a_result": 0, "barrier_standard_error_eV": 0.37, "barrier_standard_error_is": "from the 0.52 eV by which such a contact's cells usually scatter", "chemical_potentials_against_the_elements_eV": {"C": 0.0, "Mo": -0.52, "Rh": -0.17}, "cells": [{"contact_face": "(20-21)", "contact_strains_percent": [5.7, 0.0], "area_angstrom2": 57.1, "formula": "C162Mo14O18Rh42", "electron_barrier_eV": 3.18, "hole_barrier_eV": 2.11, "interface_energy_J_per_m2": -0.19, "rough_electron_barriers_at_the_semiconductors_upper_and_lower_faces_from_the_field_in_its_middle_eV": [3.35, 3.02], "k_mesh": [6, 4, 1], "largest_force_eV_per_angstrom": 0.265, "relaxation_settled": true, "thickest_mixed_layer_angstrom": 0.0, "contact_atoms": 56, "contact_atoms_over_3.6_angstrom_from_the_semiconductors": 41, "structure_from_the_learned_potential": {"lattice_angstrom": [[2.518, 5.035, 0.0], [-10.071, 2.518, 0.0], [2.636, -0.618, 33.22]], "species": ["Rh", "Rh", "Rh", "Mo", "Rh", "Rh", "Mo", "Rh", "Rh", "Rh", "Rh", "Mo", "Rh", "Rh", "Rh", "Mo", "O", "O", "O", "O", "O", "O", "O", "O", "O", "C", "C", "C", "C", "C", "C", "C", "C", "C", "C", "C", "C", "C", "C", "C", "C", "C", "C", "C", "C", "C", "C", "C", "C", "C", "C", "C", "C", "C", "C", "C", "C", "C", "C", "C", "C", "C", "C", "C", "C", "C", "C", "C", "C", "C", "C", "C", "C", "C", "C", "C", "C", "C", "C", "C", "C", "C", "C", "C", "C", "C", "C", "C", "C", "C", "C", "C", "C", "C", "C", "C", "C", "C", "C", "C", "C", "C", "C", "C", "C", "C", "C", "C", "C", "C", "C", "C", "C", "C", "C", "C", "C", "C", "C", "C", "C", "C", "C", "C", "C", "C", "C", "C", "C", "C", "C", "C", "C", "C", "C", "C", "C", "C", "C", "C", "C", "C", "C", "C", "C", "C", "C", "C", "C", "C", "C", "C", "C", "C", "C", "C", "C", "C", "C", "C", "C", "C", "C", "C", "C", "C", "C", "C", "C", "C", "C", "C", "C", "C", "C", "C", "C", "C", "C", "C", "C", "C", "C", "C", "C", "C", "C", "O", "O", "O", "O", "O", "O", "O", "O", "O", "Rh", "Mo", "Rh", "Rh", "Mo", "Rh", "Rh", "Rh", "Rh", "Mo", "Rh", "Rh", "Mo", "Rh", "Rh", "Rh", "Rh", "Rh", "Rh", "Mo", "Mo", "Rh", "Rh", "Rh", "Rh", "Rh", "Rh", "Mo", "Mo", "Rh", "Rh", "Rh", "Rh", "Rh", "Rh", "Mo", "Mo", "Rh", "Rh", "Rh"], "cartesian_positions_angstrom": [[-1.055, 1.707, -12.404], [0.215, 4.244, -12.39], [-4.878, 5.54, -12.331], [-6.094, 2.955, -12.246], [-3.7, 1.66, -12.018], [-8.781, 2.919, -12.054], [-2.468, 4.152, -11.96], [-7.514, 5.424, -11.956], [-4.5, 3.726, -10.381], [-3.232, 6.196, -10.374], [1.868, 4.975, -10.353], [0.52, 2.47, -10.347], [-0.817, 4.841, -10.135], [-2.042, 2.356, -10.099], [-7.379, 3.611, -10.014], [-5.812, 6.094, -9.852], [-4.633, 5.068, -8.483], [0.626, 2.521, -8.284], [-6.975, 5.054, -8.274], [-8.263, 2.48, -8.19], [1.797, 4.993, -8.173], [-0.787, 5.08, -8.097], [-1.544, 2.522, -7.88], [-6.073, 2.53, -7.867], [-3.801, 2.518, -7.824], [-0.179, 2.514, -7.247], [-7.368, 2.501, -7.181], [-7.412, 5.046, -7.12], [2.412, 5.028, -7.112], [-4.455, 5.041, -7.08], [-0.202, 5.039, -7.029], [-2.629, 2.521, -7.024], [-4.978, 2.512, -7.019], [-2.932, 5.032, -6.877], [-7.514, 3.778, -6.302], [-0.023, 1.258, -6.3], [-7.53, 6.291, -6.288], [-0.042, 3.757, -6.277], [-4.928, 6.302, -6.26], [-4.958, 3.786, -6.205], [-2.555, 1.253, -6.19], [-2.569, 3.788, -6.166], [-2.527, 6.274, -6.162], [-8.807, 3.776, -5.402], [-6.254, 6.289, -5.392], [1.247, 3.758, -5.376], [-6.265, 3.81, -5.364], [-1.269, 1.253, -5.345], [-1.281, 3.775, -5.335], [-3.795, 1.232, -5.294], [-3.769, 6.338, -5.274], [-3.783, 3.752, -5.252], [-8.802, 2.514, -4.487], [-8.808, 5.023, -4.479], [1.258, 5.028, -4.467], [-6.282, 5.045, -4.469], [-1.261, 2.514, -4.451], [-6.289, 2.548, -4.434], [-1.263, 5.022, -4.431], [-3.781, 5.041, -4.409], [-3.783, 2.502, -4.409], [-7.553, 2.518, -3.561], [-7.553, 5.036, -3.561], [-5.036, 2.518, -3.561], [-5.036, 5.036, -3.561], [-2.518, 2.518, -3.561], [-2.518, 5.036, -3.561], [0.0, 0.0, -3.561], [0.0, 2.518, -3.561], [0.0, 5.036, -3.561], [-7.553, 3.777, -2.67], [-7.553, 6.294, -2.67], [-5.036, 3.777, -2.67], [-5.036, 6.294, -2.67], [-2.518, 3.777, -2.67], [-5.036, 1.259, -2.67], [0.0, 1.259, -2.67], [0.0, 3.777, -2.67], [-2.518, 1.259, -2.67], [-3.777, 6.294, -1.78], [-6.294, 3.777, -1.78], [-3.777, 1.259, -1.78], [-3.777, 3.777, -1.78], [-1.259, 1.259, -1.78], [-1.259, 3.777, -1.78], [-6.294, 6.294, -1.78], [-8.812, 3.777, -1.78], [1.259, 3.777, -1.78], [-6.294, 2.518, -0.89], [-6.294, 5.036, -0.89], [-3.777, 2.518, -0.89], [-3.777, 5.036, -0.89], [-1.259, 2.518, -0.89], [-1.259, 5.036, -0.89], [-8.812, 2.518, -0.89], [1.259, 2.518, -0.89], [1.259, 5.036, -0.89], [-2.518, 5.036, 0.0], [-5.036, 2.518, 0.0], [0.0, 5.036, 0.0], [-2.518, 2.518, 0.0], [0.0, 0.0, 0.0], [0.0, 2.518, 0.0], [-5.036, 5.036, 0.0], [-7.553, 2.518, 0.0], [-7.553, 5.036, 0.0], [-2.518, 6.294, 0.89], [-5.036, 3.777, 0.89], [-2.518, 1.259, 0.89], [-2.518, 3.777, 0.89], [0.0, 1.259, 0.89], [0.0, 3.777, 0.89], [-5.036, 6.294, 0.89], [-7.553, 3.777, 0.89], [-7.553, 6.294, 0.89], [-1.259, 3.777, 1.78], [-3.777, 1.259, 1.78], [1.259, 3.777, 1.78], [-1.259, 1.259, 1.78], [-6.294, 6.294, 1.78], [-8.812, 3.777, 1.78], [-3.777, 3.777, 1.78], [-3.777, 6.294, 1.78], [-6.294, 3.777, 1.78], [-1.259, 5.036, 2.67], [-3.777, 2.518, 2.67], [1.259, 5.036, 2.67], [-1.259, 2.518, 2.67], [-8.812, 2.518, 2.67], [1.259, 2.518, 2.67], [-3.777, 5.036, 2.67], [-6.294, 2.518, 2.67], [-6.294, 5.036, 2.67], [0.0, 2.518, 3.561], [0.0, 5.036, 3.561], [-7.553, 5.036, 3.561], [0.0, 0.0, 3.561], [-5.036, 5.036, 3.561], [-7.553, 2.518, 3.561], [-2.518, 2.518, 3.561], [-2.518, 5.036, 3.561], [-5.036, 2.518, 3.561], [-7.555, 6.296, 4.441], [-5.037, 3.769, 4.446], [-7.558, 3.78, 4.432], [-5.044, 6.291, 4.44], [-0.009, 1.271, 4.452], [-2.516, 6.289, 4.448], [-2.522, 3.767, 4.466], [-2.517, 1.254, 4.468], [0.001, 3.79, 4.466], [-6.301, 6.28, 5.313], [-8.813, 3.79, 5.306], [-6.305, 3.77, 5.318], [-3.78, 6.298, 5.32], [-3.784, 3.759, 5.337], [1.267, 3.8, 5.339], [-3.786, 1.226, 5.355], [-1.257, 1.29, 5.381], [-1.261, 3.782, 5.392], [-8.813, 2.509, 6.15], [-3.788, 5.052, 6.19], [1.269, 2.555, 6.189], [-6.302, 4.991, 6.212], [-3.806, 2.458, 6.212], [-6.319, 2.541, 6.227], [1.289, 5.074, 6.247], [-1.276, 5.012, 6.315], [-1.247, 2.544, 6.322], [-5.033, 5.023, 7.055], [-7.613, 2.524, 7.068], [-7.565, 5.018, 7.077], [-5.062, 2.52, 7.109], [-9.99, 2.552, 7.104], [-2.609, 2.516, 7.159], [0.032, 5.031, 7.171], [-2.61, 5.029, 7.188], [0.093, 2.516, 7.192], [-5.099, 6.288, 7.884], [-7.442, 6.292, 7.89], [-4.706, 3.788, 7.914], [-7.997, 3.763, 7.956], [-2.409, 1.266, 7.971], [0.5, 1.262, 7.987], [-3.064, 3.748, 8.004], [-2.71, 6.32, 8.039], [0.187, 3.785, 8.092], [-6.265, 6.25, 8.701], [-3.994, 6.33, 8.723], [1.564, 3.837, 8.753], [-1.846, 1.289, 9.048], [-4.345, 1.289, 9.074], [-0.609, 3.813, 9.118], [-5.204, 3.78, 9.187], [-7.632, 3.766, 9.288], [-2.865, 3.635, 9.362], [-9.339, 3.925, 10.373], [-4.205, 2.743, 10.641], [-2.571, 5.15, 10.755], [-8.025, 6.426, 10.842], [-0.458, 3.72, 11.097], [-1.79, 1.267, 11.118], [-6.806, 2.634, 11.114], [-5.511, 5.097, 11.12], [-2.491, 3.355, 12.712], [-7.546, 4.628, 12.668], [-6.33, 7.142, 12.726], [-1.232, 5.88, 12.822], [-3.905, 5.866, 12.949], [-0.101, 1.98, 13.022], [-5.145, 3.252, 13.063], [1.108, 4.56, 13.153], [-5.87, 5.326, 14.717], [-2.104, 1.572, 14.796], [-7.151, 2.782, 14.76], [-0.872, 4.046, 14.786], [-9.798, 2.72, 15.13], [-3.511, 3.976, 15.107], [-8.547, 5.194, 15.095], [-4.787, 1.474, 15.148], [0.804, 4.744, 16.79], [-5.509, 3.522, 16.791], [-0.461, 2.235, 16.819], [-4.238, 5.998, 16.796], [-3.128, 2.187, 17.146], [-6.904, 5.931, 17.118], [-1.861, 4.661, 17.153], [-8.169, 3.415, 17.148], [-5.102, 1.674, 18.81], [1.169, 2.947, 18.833], [-3.86, 4.207, 18.851], [-0.089, 0.412, 18.805], [-6.498, 4.105, 19.165], [-0.223, 5.386, 19.178], [-5.246, 6.61, 19.154], [-1.52, 2.85, 19.194]]}, "structure_relaxed_in_r2scan": {"lattice_angstrom": [[2.518, 5.035, 0.0], [-10.071, 2.518, 0.0], [2.693, -0.676, 33.169]], "species": ["Rh", "Rh", "Rh", "Mo", "Rh", "Rh", "Mo", "Rh", "Rh", "Rh", "Rh", "Mo", "Rh", "Rh", "Rh", "Mo", "O", "O", "O", "O", "O", "O", "O", "O", "O", "C", "C", "C", "C", "C", "C", "C", "C", "C", "C", "C", "C", "C", "C", "C", "C", "C", "C", "C", "C", "C", "C", "C", "C", "C", "C", "C", "C", "C", "C", "C", "C", "C", "C", "C", "C", "C", "C", "C", "C", "C", "C", "C", "C", "C", "C", "C", "C", "C", "C", "C", "C", "C", "C", "C", "C", "C", "C", "C", "C", "C", "C", "C", "C", "C", "C", "C", "C", "C", "C", "C", "C", "C", "C", "C", "C", "C", "C", "C", "C", "C", "C", "C", "C", "C", "C", "C", "C", "C", "C", "C", "C", "C", "C", "C", "C", "C", "C", "C", "C", "C", "C", "C", "C", "C", "C", "C", "C", "C", "C", "C", "C", "C", "C", "C", "C", "C", "C", "C", "C", "C", "C", "C", "C", "C", "C", "C", "C", "C", "C", "C", "C", "C", "C", "C", "C", "C", "C", "C", "C", "C", "C", "C", "C", "C", "C", "C", "C", "C", "C", "C", "C", "C", "C", "C", "C", "C", "C", "C", "C", "C", "C", "O", "O", "O", "O", "O", "O", "O", "O", "O", "Rh", "Mo", "Rh", "Rh", "Mo", "Rh", "Rh", "Rh", "Rh", "Mo", "Rh", "Rh", "Mo", "Rh", "Rh", "Rh", "Rh", "Rh", "Rh", "Mo", "Mo", "Rh", "Rh", "Rh", "Rh", "Rh", "Rh", "Mo", "Mo", "Rh", "Rh", "Rh", "Rh", "Rh", "Rh", "Mo", "Mo", "Rh", "Rh", "Rh"], "cartesian_positions_angstrom": [[-1.066, 1.715, -12.397], [0.21, 4.306, -12.389], [-4.865, 5.605, -12.321], [-6.086, 3.009, -12.238], [-3.666, 1.679, -12.018], [-8.755, 2.982, -12.003], [-2.464, 4.205, -11.939], [-7.492, 5.441, -11.942], [-4.471, 3.764, -10.398], [-3.183, 6.229, -10.391], [1.885, 4.967, -10.337], [0.528, 2.542, -10.355], [-0.788, 4.886, -10.138], [-1.987, 2.393, -10.102], [-7.358, 3.694, -9.957], [-5.772, 6.089, -9.882], [-4.67, 5.026, -8.497], [0.64, 2.534, -8.271], [-6.969, 5.08, -8.279], [-8.152, 2.475, -8.287], [1.995, 5.027, -8.288], [-0.619, 5.085, -8.127], [-1.527, 2.517, -7.871], [-6.025, 2.524, -7.874], [-3.771, 2.507, -7.826], [-0.185, 2.528, -7.237], [-7.323, 2.5, -7.221], [-7.423, 5.055, -7.133], [2.374, 5.041, -7.122], [-4.451, 5.031, -7.109], [-0.145, 5.049, -7.014], [-2.615, 2.52, -7.014], [-4.939, 2.508, -7.02], [-2.913, 5.028, -6.954], [-7.509, 3.783, -6.326], [-0.044, 1.27, -6.303], [-7.554, 6.295, -6.3], [-0.047, 3.763, -6.261], [-4.922, 6.3, -6.294], [-4.947, 3.788, -6.216], [-2.55, 1.257, -6.177], [-2.576, 3.789, -6.171], [-2.524, 6.269, -6.178], [-8.807, 3.781, -5.415], [-6.256, 6.302, -5.408], [1.246, 3.756, -5.373], [-6.26, 3.808, -5.372], [-1.272, 1.259, -5.336], [-1.287, 3.772, -5.331], [-3.794, 1.232, -5.295], [-3.761, 6.334, -5.294], [-3.779, 3.753, -5.255], [-8.803, 2.526, -4.496], [-8.809, 5.03, -4.479], [1.257, 5.028, -4.464], [-6.285, 5.049, -4.479], [-1.261, 2.511, -4.446], [-6.291, 2.54, -4.443], [-1.261, 5.022, -4.435], [-3.781, 5.044, -4.419], [-3.785, 2.502, -4.411], [-7.553, 2.518, -3.561], [-7.553, 5.036, -3.561], [-5.036, 2.518, -3.561], [-5.036, 5.036, -3.561], [-2.518, 2.518, -3.561], [-2.518, 5.036, -3.561], [0.0, 0.0, -3.561], [0.0, 2.518, -3.561], [0.0, 5.036, -3.561], [-7.553, 3.777, -2.67], [-7.553, 6.294, -2.67], [-5.036, 3.777, -2.67], [-5.036, 6.294, -2.67], [-2.518, 3.777, -2.67], [-5.036, 1.259, -2.67], [0.0, 1.259, -2.67], [0.0, 3.777, -2.67], [-2.518, 1.259, -2.67], [-3.777, 6.294, -1.78], [-6.294, 3.777, -1.78], [-3.777, 1.259, -1.78], [-3.777, 3.777, -1.78], [-1.259, 1.259, -1.78], [-1.259, 3.777, -1.78], [-6.294, 6.294, -1.78], [-8.812, 3.777, -1.78], [1.259, 3.777, -1.78], [-6.294, 2.518, -0.89], [-6.294, 5.036, -0.89], [-3.777, 2.518, -0.89], [-3.777, 5.036, -0.89], [-1.259, 2.518, -0.89], [-1.259, 5.036, -0.89], [-8.812, 2.518, -0.89], [1.259, 2.518, -0.89], [1.259, 5.036, -0.89], [-2.518, 5.036, 0.0], [-5.036, 2.518, 0.0], [0.0, 5.036, 0.0], [-2.518, 2.518, 0.0], [0.0, 0.0, 0.0], [0.0, 2.518, 0.0], [-5.036, 5.036, 0.0], [-7.553, 2.518, 0.0], [-7.553, 5.036, 0.0], [-2.518, 6.294, 0.89], [-5.036, 3.777, 0.89], [-2.518, 1.259, 0.89], [-2.518, 3.777, 0.89], [0.0, 1.259, 0.89], [0.0, 3.777, 0.89], [-5.036, 6.294, 0.89], [-7.553, 3.777, 0.89], [-7.553, 6.294, 0.89], [-1.259, 3.777, 1.78], [-3.777, 1.259, 1.78], [1.259, 3.777, 1.78], [-1.259, 1.259, 1.78], [-6.294, 6.294, 1.78], [-8.812, 3.777, 1.78], [-3.777, 3.777, 1.78], [-3.777, 6.294, 1.78], [-6.294, 3.777, 1.78], [-1.259, 5.036, 2.67], [-3.777, 2.518, 2.67], [1.259, 5.036, 2.67], [-1.259, 2.518, 2.67], [-8.812, 2.518, 2.67], [1.259, 2.518, 2.67], [-3.777, 5.036, 2.67], [-6.294, 2.518, 2.67], [-6.294, 5.036, 2.67], [0.0, 2.518, 3.561], [0.0, 5.036, 3.561], [-7.553, 5.036, 3.561], [0.0, 0.0, 3.561], [-5.036, 5.036, 3.561], [-7.553, 2.518, 3.561], [-2.518, 2.518, 3.561], [-2.518, 5.036, 3.561], [-5.036, 2.518, 3.561], [-7.556, 6.296, 4.436], [-5.037, 3.771, 4.442], [-7.553, 3.78, 4.436], [-5.036, 6.291, 4.435], [-0.006, 1.27, 4.451], [-2.522, 6.289, 4.447], [-2.514, 3.769, 4.465], [-2.52, 1.256, 4.471], [-0.005, 3.787, 4.469], [-6.297, 6.279, 5.307], [-8.813, 3.792, 5.307], [-6.298, 3.768, 5.323], [-3.782, 6.306, 5.325], [-3.781, 3.765, 5.334], [1.268, 3.798, 5.334], [-3.792, 1.238, 5.358], [-1.256, 1.274, 5.382], [-1.262, 3.775, 5.401], [-8.809, 2.51, 6.147], [-3.794, 5.058, 6.188], [1.269, 2.553, 6.192], [-6.301, 4.994, 6.207], [-3.805, 2.469, 6.22], [-6.317, 2.542, 6.232], [1.292, 5.058, 6.254], [-1.274, 5.018, 6.312], [-1.249, 2.536, 6.324], [-5.038, 5.026, 7.065], [-7.611, 2.528, 7.068], [-7.56, 5.016, 7.077], [-5.064, 2.52, 7.12], [-9.982, 2.54, 7.105], [-2.604, 2.529, 7.176], [0.038, 5.036, 7.179], [-2.613, 5.036, 7.192], [0.093, 2.514, 7.2], [-5.104, 6.294, 7.894], [-7.44, 6.282, 7.893], [-4.713, 3.786, 7.927], [-7.993, 3.764, 7.954], [-2.405, 1.272, 7.98], [0.499, 1.251, 7.991], [-3.072, 3.767, 8.013], [-2.72, 6.327, 8.051], [0.198, 3.793, 8.096], [-6.27, 6.242, 8.708], [-4.0, 6.346, 8.733], [1.551, 3.816, 8.741], [-1.864, 1.279, 9.06], [-4.369, 1.298, 9.092], [-0.595, 3.828, 9.134], [-5.202, 3.801, 9.196], [-7.632, 3.77, 9.287], [-2.881, 3.637, 9.363], [-9.348, 3.902, 10.344], [-4.223, 2.743, 10.658], [-2.538, 5.153, 10.723], [-8.033, 6.463, 10.851], [-0.431, 3.671, 11.116], [-1.805, 1.331, 11.124], [-6.854, 2.696, 11.122], [-5.509, 5.109, 11.14], [-2.479, 3.38, 12.702], [-7.53, 4.644, 12.677], [-6.331, 7.133, 12.727], [-1.226, 5.843, 12.824], [-3.873, 5.862, 12.939], [-0.061, 1.956, 13.02], [-5.127, 3.222, 13.056], [1.149, 4.599, 13.163], [-5.846, 5.313, 14.705], [-2.094, 1.591, 14.784], [-7.132, 2.799, 14.742], [-0.839, 4.054, 14.765], [-9.755, 2.69, 15.131], [-3.479, 3.988, 15.09], [-8.506, 5.196, 15.086], [-4.768, 1.483, 15.145], [0.834, 4.726, 16.762], [-5.471, 3.517, 16.766], [-0.415, 2.236, 16.788], [-4.195, 5.995, 16.78], [-3.088, 2.175, 17.136], [-6.857, 5.909, 17.116], [-1.815, 4.651, 17.13], [-8.12, 3.422, 17.136], [-5.05, 1.665, 18.777], [1.206, 2.946, 18.797], [-3.816, 4.201, 18.816], [-0.045, 0.416, 18.754], [-6.463, 4.098, 19.145], [-0.166, 5.374, 19.146], [-5.182, 6.59, 19.128], [-1.464, 2.846, 19.175]]}}, {"contact_face": "(11-21)", "contact_strains_percent": [6.5, -1.7], "area_angstrom2": 50.7, "formula": "C136Mo11O16Rh32", "electron_barrier_eV": 3.31, "hole_barrier_eV": 1.99, "interface_energy_J_per_m2": -0.35, "rough_electron_barriers_at_the_semiconductors_upper_and_lower_faces_from_the_field_in_its_middle_eV": [3.43, 3.19], "k_mesh": [4, 4, 1], "largest_force_eV_per_angstrom": 0.289, "relaxation_settled": true, "thickest_mixed_layer_angstrom": 0.0, "contact_atoms": 43, "contact_atoms_over_3.6_angstrom_from_the_semiconductors": 35, "structure_from_the_learned_potential": {"lattice_angstrom": [[5.035, 5.035, 0.0], [-5.035, 5.035, 0.0], [1.113, 1.883, 30.971]], "species": ["Rh", "Rh", "Mo", "Rh", "Rh", "Rh", "Rh", "Mo", "Rh", "Rh", "Mo", "O", "O", "O", "O", "O", "O", "O", "O", "C", "C", "C", "C", "C", "C", "C", "C", "C", "C", "C", "C", "C", "C", "C", "C", "C", "C", "C", "C", "C", "C", "C", "C", "C", "C", "C", "C", "C", "C", "C", "C", "C", "C", "C", "C", "C", "C", "C", "C", "C", "C", "C", "C", "C", "C", "C", "C", "C", "C", "C", "C", "C", "C", "C", "C", "C", "C", "C", "C", "C", "C", "C", "C", "C", "C", "C", "C", "C", "C", "C", "C", "C", "C", "C", "C", "C", "C", "C", "C", "C", "C", "C", "C", "C", "C", "C", "C", "C", "C", "C", "C", "C", "C", "C", "C", "C", "C", "C", "C", "C", "C", "C", "C", "C", "C", "C", "C", "C", "C", "C", "C", "C", "C", "C", "C", "C", "C", "C", "C", "C", "C", "C", "C", "C", "C", "C", "C", "C", "C", "C", "C", "C", "C", "C", "C", "O", "O", "O", "O", "O", "O", "O", "O", "Mo", "Rh", "Rh", "Rh", "Rh", "Rh", "Rh", "Mo", "Rh", "Mo", "Rh", "Rh", "Rh", "Rh", "Mo", "Rh", "Rh", "Rh", "Mo", "Rh", "Rh", "Rh", "Mo", "Rh", "Rh", "Rh", "Mo", "Rh", "Rh", "Rh", "Mo", "Rh"], "cartesian_positions_angstrom": [[1.409, 2.52, -11.899], [-2.698, 5.032, -11.828], [1.493, 7.542, -11.809], [2.327, 5.071, -11.788], [-1.047, 8.296, -10.761], [-0.173, 5.735, -10.718], [-0.991, 3.072, -10.638], [-0.058, 0.686, -10.613], [-3.615, 3.732, -9.747], [-2.791, 6.496, -9.728], [1.488, 4.036, -9.671], [-4.998, 5.047, -8.468], [0.13, 4.911, -8.44], [2.568, 5.031, -8.362], [-2.388, 4.973, -8.35], [1.625, 2.564, -8.057], [1.287, 7.513, -7.904], [-1.125, 7.568, -7.861], [-1.266, 2.513, -7.827], [-4.604, 5.047, -7.159], [-2.426, 7.577, -7.093], [0.442, 5.017, -7.112], [-2.909, 5.036, -7.098], [2.127, 5.037, -7.075], [0.026, 7.552, -7.057], [2.442, 7.552, -7.042], [-0.22, 2.507, -6.977], [-2.535, 6.293, -6.252], [0.043, 1.247, -6.257], [0.043, 3.772, -6.249], [0.051, 6.276, -6.242], [0.052, 8.826, -6.243], [2.506, 3.794, -6.225], [-2.567, 3.789, -6.219], [2.47, 6.284, -6.22], [-1.25, 6.257, -5.379], [3.788, 3.805, -5.377], [-1.269, 3.809, -5.369], [3.76, 6.258, -5.367], [1.269, 1.294, -5.324], [1.266, 3.732, -5.311], [1.251, 8.801, -5.301], [1.252, 6.308, -5.296], [-1.248, 7.551, -4.479], [-1.256, 5.034, -4.457], [-1.261, 2.516, -4.477], [3.781, 5.027, -4.458], [-3.776, 5.041, -4.446], [1.26, 5.026, -4.438], [1.259, 2.514, -4.422], [1.252, 7.554, -4.423], [0.0, 0.0, -3.561], [0.0, 2.518, -3.561], [-2.518, 2.518, -3.561], [-2.518, 5.036, -3.561], [2.518, 2.518, -3.561], [2.518, 5.036, -3.561], [0.0, 5.036, -3.561], [0.0, 7.553, -3.561], [0.0, 1.259, -2.67], [0.0, 3.777, -2.67], [-2.518, 3.777, -2.67], [-2.518, 6.294, -2.67], [2.518, 3.777, -2.67], [2.518, 6.294, -2.67], [0.0, 6.294, -2.67], [0.0, 8.812, -2.67], [-3.777, 3.777, -1.78], [1.259, 1.259, -1.78], [-1.259, 1.259, -1.78], [-1.259, 3.777, -1.78], [-1.259, 6.294, -1.78], [3.777, 3.777, -1.78], [1.259, 3.777, -1.78], [1.259, 6.294, -1.78], [-3.777, 5.036, -0.89], [1.259, 2.518, -0.89], [-1.259, 2.518, -0.89], [-1.259, 5.036, -0.89], [-1.259, 7.553, -0.89], [3.777, 5.036, -0.89], [1.259, 5.036, -0.89], [1.259, 7.553, -0.89], [-2.518, 2.518, 0.0], [-2.518, 5.036, 0.0], [0.0, 0.0, 0.0], [0.0, 2.518, 0.0], [0.0, 5.036, 0.0], [0.0, 7.553, 0.0], [2.518, 2.518, 0.0], [2.518, 5.036, 0.0], [-2.518, 3.777, 0.89], [-2.518, 6.294, 0.89], [0.0, 1.259, 0.89], [0.0, 3.777, 0.89], [0.0, 6.294, 0.89], [0.0, 8.812, 0.89], [2.518, 3.777, 0.89], [2.518, 6.294, 0.89], [-1.259, 1.259, 1.78], [-1.259, 3.777, 1.78], [-3.777, 3.777, 1.78], [1.259, 1.259, 1.78], [1.259, 3.777, 1.78], [1.259, 6.294, 1.78], [-1.259, 6.294, 1.78], [3.777, 3.777, 1.78], [-1.259, 2.518, 2.67], [-1.259, 5.036, 2.67], [-3.777, 5.036, 2.67], [1.259, 2.518, 2.67], [1.259, 5.036, 2.67], [1.259, 7.553, 2.67], [-1.259, 7.553, 2.67], [3.777, 5.036, 2.67], [0.0, 0.0, 3.561], [0.0, 2.518, 3.561], [-2.518, 2.518, 3.561], [-2.518, 5.036, 3.561], [2.518, 2.518, 3.561], [2.518, 5.036, 3.561], [0.0, 5.036, 3.561], [0.0, 7.553, 3.561], [0.0, 3.777, 4.436], [2.518, 3.775, 4.437], [-0.001, 8.815, 4.435], [-2.512, 3.779, 4.447], [2.522, 6.291, 4.458], [-2.512, 6.298, 4.457], [0.002, 6.292, 4.465], [0.005, 1.258, 4.464], [1.234, 3.777, 5.314], [-1.233, 8.81, 5.314], [-1.259, 3.78, 5.328], [-3.774, 3.781, 5.319], [-3.756, 6.318, 5.358], [3.769, 6.278, 5.355], [-1.27, 6.313, 5.365], [1.273, 6.283, 5.358], [1.252, 2.564, 6.248], [1.257, 4.998, 6.237], [-1.259, 2.518, 6.23], [-1.266, 5.039, 6.245], [3.778, 4.996, 6.235], [-1.255, 7.595, 6.249], [-3.783, 5.041, 6.232], [1.262, 7.559, 6.229], [-2.514, 2.52, 7.064], [2.519, 2.951, 7.099], [2.52, 4.606, 7.079], [-0.004, 5.013, 7.088], [-2.531, 5.048, 7.082], [-0.01, 2.519, 7.095], [0.0, -0.011, 7.084], [0.011, 7.571, 7.087], [0.006, 6.29, 7.915], [0.005, 1.252, 7.913], [-0.041, 3.776, 7.926], [0.027, 8.813, 7.919], [-2.524, 2.505, 8.281], [-2.528, 5.094, 8.3], [2.498, 2.577, 8.424], [2.508, 4.992, 8.397], [2.537, 3.81, 10.007], [3.259, 6.297, 10.095], [-1.24, 6.414, 10.118], [-2.706, 3.886, 10.234], [0.305, 4.425, 11.095], [1.006, 1.88, 11.186], [4.897, 4.434, 11.164], [0.922, 6.988, 11.213], [-1.502, 2.679, 12.253], [-2.354, 5.199, 12.264], [-1.646, 7.687, 12.36], [2.573, 5.203, 12.376], [0.05, 0.815, 13.446], [0.989, 8.396, 13.417], [0.904, 3.328, 13.387], [0.073, 5.872, 13.45], [3.456, 4.057, 14.598], [-2.502, 6.584, 14.61], [2.648, 6.605, 14.591], [-1.585, 4.08, 14.572], [0.086, 7.287, 15.733], [0.988, 4.779, 15.732], [-4.142, 4.782, 15.726], [0.074, 2.273, 15.722], [-1.576, 5.468, 16.86], [2.541, 7.992, 16.843], [2.63, 2.964, 16.845], [3.471, 5.502, 16.859], [0.083, 3.671, 18.018], [0.992, 1.174, 18.006], [0.869, 6.209, 18.073], [0.065, 8.727, 18.005]]}, "structure_relaxed_in_r2scan": {"lattice_angstrom": [[5.035, 5.035, 0.0], [-5.035, 5.035, 0.0], [1.043, 1.937, 30.893]], "species": ["Rh", "Rh", "Mo", "Rh", "Rh", "Rh", "Rh", "Mo", "Rh", "Rh", "Mo", "O", "O", "O", "O", "O", "O", "O", "O", "C", "C", "C", "C", "C", "C", "C", "C", "C", "C", "C", "C", "C", "C", "C", "C", "C", "C", "C", "C", "C", "C", "C", "C", "C", "C", "C", "C", "C", "C", "C", "C", "C", "C", "C", "C", "C", "C", "C", "C", "C", "C", "C", "C", "C", "C", "C", "C", "C", "C", "C", "C", "C", "C", "C", "C", "C", "C", "C", "C", "C", "C", "C", "C", "C", "C", "C", "C", "C", "C", "C", "C", "C", "C", "C", "C", "C", "C", "C", "C", "C", "C", "C", "C", "C", "C", "C", "C", "C", "C", "C", "C", "C", "C", "C", "C", "C", "C", "C", "C", "C", "C", "C", "C", "C", "C", "C", "C", "C", "C", "C", "C", "C", "C", "C", "C", "C", "C", "C", "C", "C", "C", "C", "C", "C", "C", "C", "C", "C", "C", "C", "C", "C", "C", "C", "C", "O", "O", "O", "O", "O", "O", "O", "O", "Mo", "Rh", "Rh", "Rh", "Rh", "Rh", "Rh", "Mo", "Rh", "Mo", "Rh", "Rh", "Rh", "Rh", "Mo", "Rh", "Rh", "Rh", "Mo", "Rh", "Rh", "Rh", "Mo", "Rh", "Rh", "Rh", "Mo", "Rh", "Rh", "Rh", "Mo", "Rh"], "cartesian_positions_angstrom": [[1.418, 2.48, -11.925], [-2.687, 4.994, -11.853], [1.491, 7.524, -11.811], [2.331, 5.05, -11.798], [-1.017, 8.285, -10.821], [-0.165, 5.744, -10.731], [-0.946, 3.129, -10.736], [-0.049, 0.672, -10.664], [-3.623, 3.754, -9.747], [-2.751, 6.49, -9.727], [1.478, 4.054, -9.696], [-4.996, 5.054, -8.459], [0.12, 4.949, -8.432], [2.548, 5.018, -8.356], [-2.391, 4.963, -8.34], [1.639, 2.563, -8.091], [1.285, 7.525, -7.899], [-1.121, 7.557, -7.861], [-1.317, 2.5, -7.822], [-4.618, 5.056, -7.164], [-2.416, 7.571, -7.113], [0.444, 5.026, -7.115], [-2.905, 5.038, -7.096], [2.113, 5.03, -7.076], [0.034, 7.559, -7.058], [2.46, 7.548, -7.044], [-0.212, 2.517, -7.01], [-2.536, 6.297, -6.254], [0.032, 1.26, -6.272], [0.034, 3.775, -6.257], [0.058, 6.284, -6.244], [0.053, 8.835, -6.242], [2.498, 3.783, -6.236], [-2.567, 3.789, -6.219], [2.476, 6.278, -6.221], [-1.247, 6.269, -5.39], [3.784, 3.803, -5.38], [-1.27, 3.812, -5.367], [3.766, 6.263, -5.368], [1.258, 1.298, -5.327], [1.258, 3.733, -5.314], [1.254, 8.8, -5.298], [1.259, 6.308, -5.296], [-1.253, 7.55, -4.48], [-1.259, 5.045, -4.463], [-1.257, 2.52, -4.475], [3.78, 5.029, -4.462], [-3.777, 5.043, -4.445], [1.258, 5.029, -4.44], [1.259, 2.516, -4.427], [1.256, 7.553, -4.421], [0.0, 0.0, -3.561], [0.0, 2.518, -3.561], [-2.518, 2.518, -3.561], [-2.518, 5.036, -3.561], [2.518, 2.518, -3.561], [2.518, 5.036, -3.561], [0.0, 5.036, -3.561], [0.0, 7.553, -3.561], [0.0, 1.259, -2.67], [0.0, 3.777, -2.67], [-2.518, 3.777, -2.67], [-2.518, 6.294, -2.67], [2.518, 3.777, -2.67], [2.518, 6.294, -2.67], [0.0, 6.294, -2.67], [0.0, 8.812, -2.67], [-3.777, 3.777, -1.78], [1.259, 1.259, -1.78], [-1.259, 1.259, -1.78], [-1.259, 3.777, -1.78], [-1.259, 6.294, -1.78], [3.777, 3.777, -1.78], [1.259, 3.777, -1.78], [1.259, 6.294, -1.78], [-3.777, 5.036, -0.89], [1.259, 2.518, -0.89], [-1.259, 2.518, -0.89], [-1.259, 5.036, -0.89], [-1.259, 7.553, -0.89], [3.777, 5.036, -0.89], [1.259, 5.036, -0.89], [1.259, 7.553, -0.89], [-2.518, 2.518, 0.0], [-2.518, 5.036, 0.0], [0.0, 0.0, 0.0], [0.0, 2.518, 0.0], [0.0, 5.036, 0.0], [0.0, 7.553, 0.0], [2.518, 2.518, 0.0], [2.518, 5.036, 0.0], [-2.518, 3.777, 0.89], [-2.518, 6.294, 0.89], [0.0, 1.259, 0.89], [0.0, 3.777, 0.89], [0.0, 6.294, 0.89], [0.0, 8.812, 0.89], [2.518, 3.777, 0.89], [2.518, 6.294, 0.89], [-1.259, 1.259, 1.78], [-1.259, 3.777, 1.78], [-3.777, 3.777, 1.78], [1.259, 1.259, 1.78], [1.259, 3.777, 1.78], [1.259, 6.294, 1.78], [-1.259, 6.294, 1.78], [3.777, 3.777, 1.78], [-1.259, 2.518, 2.67], [-1.259, 5.036, 2.67], [-3.777, 5.036, 2.67], [1.259, 2.518, 2.67], [1.259, 5.036, 2.67], [1.259, 7.553, 2.67], [-1.259, 7.553, 2.67], [3.777, 5.036, 2.67], [0.0, 0.0, 3.561], [0.0, 2.518, 3.561], [-2.518, 2.518, 3.561], [-2.518, 5.036, 3.561], [2.518, 2.518, 3.561], [2.518, 5.036, 3.561], [0.0, 5.036, 3.561], [0.0, 7.553, 3.561], [0.002, 3.777, 4.423], [2.516, 3.776, 4.437], [-0.001, 8.812, 4.42], [-2.519, 3.777, 4.439], [2.517, 6.295, 4.467], [-2.516, 6.293, 4.466], [0.003, 6.293, 4.481], [0.0, 1.258, 4.482], [1.233, 3.773, 5.305], [-1.233, 8.813, 5.298], [-1.234, 3.777, 5.303], [-3.802, 3.782, 5.302], [-3.747, 6.295, 5.384], [3.751, 6.294, 5.383], [-1.281, 6.293, 5.384], [1.286, 6.29, 5.386], [1.264, 2.554, 6.248], [1.268, 4.991, 6.246], [-1.26, 2.555, 6.236], [-1.269, 4.995, 6.245], [3.783, 4.996, 6.24], [-1.258, 7.593, 6.237], [-3.77, 4.999, 6.241], [1.271, 7.594, 6.233], [-2.508, 2.934, 7.102], [2.525, 2.937, 7.084], [2.53, 4.595, 7.078], [-0.001, 5.001, 7.082], [-2.521, 4.618, 7.117], [-0.004, 2.525, 7.091], [0.009, -0.013, 7.091], [0.009, 7.582, 7.08], [0.01, 6.289, 7.898], [-0.006, 1.258, 7.91], [0.002, 3.777, 7.929], [-0.0, 8.808, 7.925], [-2.546, 2.497, 8.362], [-2.556, 5.075, 8.379], [2.513, 2.548, 8.394], [2.518, 4.942, 8.396], [2.514, 3.718, 9.98], [3.175, 6.259, 9.951], [-1.273, 6.356, 9.968], [-2.673, 3.861, 10.064], [0.248, 4.412, 11.036], [0.928, 1.892, 11.12], [4.9, 4.45, 11.113], [0.87, 7.019, 11.079], [-1.585, 2.674, 12.149], [-2.465, 5.176, 12.134], [-1.678, 7.655, 12.257], [2.542, 5.197, 12.283], [-0.01, 0.824, 13.384], [0.932, 8.383, 13.345], [0.86, 3.335, 13.307], [0.032, 5.863, 13.33], [3.418, 4.054, 14.51], [-2.568, 6.591, 14.52], [2.588, 6.617, 14.485], [-1.624, 4.084, 14.465], [0.027, 7.278, 15.63], [0.939, 4.776, 15.63], [-4.184, 4.779, 15.619], [0.018, 2.286, 15.622], [-1.611, 5.467, 16.784], [2.477, 8.004, 16.741], [2.574, 2.958, 16.745], [3.426, 5.509, 16.752], [0.032, 3.677, 17.924], [0.904, 1.189, 17.879], [0.841, 6.224, 17.948], [0.001, 8.736, 17.882]]}}], "run_times": ["structure search with the learned potential PET-MAD, 2 runs (195 to 236 atoms): 1,675 to 1,767 s each on 16 vCPUs (AMD EPYC).", "r²SCAN relaxation in our DFT code, 2 runs (195 to 236 atoms): 199 to 408 s each on 16 vCPUs (AMD EPYC).", "r²SCAN single point in our DFT code, 2 runs (195 to 236 atoms): 536 to 1,589 s each on 16 vCPUs (AMD EPYC)."]}